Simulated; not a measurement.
{"formula": "K2PuO4", "space_group": "I4/mmm", "property": "relaxed structure and formation energy", "method": {"name": "r²SCAN+U (U = 1 eV on Pu)", "program": "dft", "known_error": "On 18 oxides and halides of Np and Pu in our tests, each left out of the fit of its elements' energies, it missed measured formation enthalpies by 0.04 eV per atom on average, but, partly against estimated enthalpies, it put some halides 0.05 to 0.27 too low."}, "notes": ["A learned potential took the relaxation's first steps, and DFT finished it. No distortion of lower symmetry was looked for, except any that an order of spins or orbitals brings, so the crystal may be unstable against one.", "The values with spin–orbit coupling rest on a further run, with no atom moved and the spins started along c. All the others leave it out.", "The hull is built from a list of measured and predicted phases of these elements, in the same method. Most of those were relaxed by a learned potential and then loosely by DFT, which in a few left the potential's cell as it was.", "The energies of the metals with a U, and of O₂, F₂ and Cl₂, each have a shift that is fitted to measured formation enthalpies.", "The density takes Pu's mass number as 244.", "A label such as O1 counts that element's sites, in the structure's order.", "The formation energy is relative to bcc K, Pu's fitted energy and O₂'s fitted energy.", "Our list of phases has no other structure of this formula, so none was compared.", "The relaxed crystal is itself among the listed phases, one from the Materials Project.", "The moments on plutonium are the spins alone, without the orbital moment, which opposes the spin and is usually as large or larger. The real moments on plutonium, and their order, may be quite different, or they may vanish.", "Plutonium has no stable isotope, so this crystal is radioactive.", "Its gap is called direct or indirect in the zone of the magnetic cell, which is twice as large as the crystal's primitive cell and folds its bands.", "The formation energy isn't corrected for spin–orbit coupling.", "In our tests on NpO₂ and PuO₂, the gap in r²SCAN+U was 0.9 to 1.4 eV too narrow (against the measured gaps in McCleskey et al., J. Appl. Phys. 113, 013515, 2013).", "r²SCAN+U can choose the wrong magnetic order, or give one to a crystal that really has none."], "caution": "Some of these results are doubtful; see the notes after them.", "values": {"formation_energy_eV_per_atom": -2.456, "energy_above_hull_meV_per_atom": 0, "band_gap_eV": 1.13, "gap_is_direct": false, "least_direct_gap_eV": 1.42, "density_g_per_cm3": 5.27, "volume_Å3_per_atom": 17.39, "magnetic_order": "antiferromagnetic", "kind_of_order_is_decided_in_this_method": true, "net_moment_μB_per_formula_unit": 0.0, "band_gap_with_spin_orbit_eV": 1.08, "dimensions_of_bonding": 3, "is_polar": false, "nearest_neighbours_Å": {"Pu–O": 1.88, "K–O": 2.71}, "neighbours": {"K": "9 O (1 at 2.71, 4 at 2.88 and 4 at 3.06 Å)", "Pu": "6 O (2 at 1.88 and 4 at 2.17 Å, the nearest two 180° apart) [PuO₆ octahedron, uneven bonds]", "O1": "2 Pu at 2.17 Å (180° apart) and 4 K at 2.88 Å", "O2": "1 Pu at 1.88 Å and 5 K (1 at 2.71 and 4 at 3.06 Å)"}, "shortest_distances_of_other_pairs_Å": {"K–Pu": 3.6, "K–K": 3.79}, "lowest_mixture_of_other_formulas": [{"formula": "K5PuO6", "space_group": "C2/m", "share_of_atoms": 0.49, "formation_energy_eV_per_atom": -2.103, "structure_is_from": "Alexandria"}, {"formula": "K2Pu2O7", "space_group": "P-1", "share_of_atoms": 0.449, "formation_energy_eV_per_atom": -2.598, "structure_is_by_analogy": true}, {"formula": "PuO2", "space_group": "Fm-3m", "share_of_atoms": 0.061, "formation_energy_eV_per_atom": -3.613, "structure_is_from": "the Materials Project"}], "energy_above_that_mixture_meV_per_atom": -38}, "structure": {"cell": {"a": 4.334, "c": 12.961}, "sites": [["K", "4e", 0, 0, 0.3539], ["Pu", "2a", 0, 0, 0], ["O", "4c", 0, 0.5, 0], ["O", "4e", 0, 0, 0.1449]], "relaxed_in": "r²SCAN+U (U = 1 eV on Pu)", "before_relaxation": {"source": "a calculated one from the Materials Project", "space_group": "I4/mmm", "cell": {"a": 4.292, "c": 13.093}, "sites": [["K", "4e", 0, 0, 0.3513], ["Pu", "2a", 0, 0, 0], ["O", "4c", 0, 0.5, 0], ["O", "4e", 0, 0, 0.145]]}}, "notes_on_the_results": {"notes": ["Through its 6 O, Pu shares corners with 4 Pu (Pu–O–Pu 180°). That count leaves out K.", "An order of the f orbitals strains the crystal by up to 0.3% and shifts atoms by up to 0.04 Å, which is averaged out in the structure that is given.", "Occupations of the f shells' natural orbitals, out of 1 for each spin, with U = 1 eV on Pu: Pu, majority 0.99, 0.98, 0.61, 0.33, 0.30, 0.20, 0.18 and minority 0.44, 0.23, 0.22, 0.15 × 2, 0.09, 0.00. These 5f orbitals are found without spin–orbit coupling, which would mix them, so the real states are combinations of them.", "The electrons with a U may settle in several states, and this is the lowest that a search found in this cell. The orbitals with a U have less symmetry than the starting structure, and the atoms were free to follow."]}, "run_times": {"relaxation_and_ground_state": ["r²SCAN+U single point, 16 runs: from 16 s (7 atoms, 72 k-points, spin-polarised) to 68 s (7 atoms, 288 k-points, spin-polarised) on 4 vCPUs (Intel Xeon), summing to 7.7 min.", "r²SCAN+U single point, 5 runs (spin-polarised, light settings): from 7 s (14 atoms, 98 k-points) to 27 s (28 atoms, 60 k-points) on 16 vCPUs (Intel Xeon), summing to 72 s.", "r²SCAN+U search for the lowest filling of the orbitals, 3 runs (spin-polarised, light settings): from 18 s (14 atoms, 15 k-points) to 2.8 min (7 atoms, 32 k-points) on 4 vCPUs (Intel Xeon), summing to 4.7 min.", "r²SCAN+U relaxation (7 atoms, 147 k-points, spin-polarised, 6 steps): 2.5 min on 4 vCPUs (Intel Xeon).", "r²SCAN+U relaxation, 4 runs (spin-polarised): from 24 s (7 atoms, 288 k-points, 2 steps) to 1.9 min (14 atoms, 144 k-points, 6 steps) on 16 vCPUs (Intel Xeon), summing to 3.5 min.", "r²SCAN+U single point with band energies, 3 runs (14 atoms, 144 k-points, spin-polarised): from 23 s (bands at 15 k-points) to 35 s (bands at 44 k-points) on 16 vCPUs, summing to 91 s.", "r²SCAN+U single point with band energies (14 atoms, 36 k-points, bands at 11 k-points, spin-polarised): 49 s on 4 vCPUs (Intel Xeon).", "r²SCAN+U+SOC single point with band energies (14 atoms, 36 k-points, bands at 11 k-points): 65 s on 16 vCPUs (Intel Xeon).", "Together these used 3.0 vCPU-hours."]}}